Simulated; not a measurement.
{"formula": "Tl5Te2Cl", "space_group": "I4/mcm", "property": "electronic permittivity and Born charges", "method": {"name": "HSE06 perturbation theory, with the ions held, on the structure from r²SCAN+rVV10", "program": "dft", "known_error": "In our tests of HSE06 on 19 crystals without moments, the electronic permittivity was typically 2% from the measured one, and at worst 35% too low."}, "notes": ["The structure's stability wasn't tested in HSE06.", "The remaining notes are on the crystal's structure and ground state.", "The ground state's two gaps alone don't show whether spin–orbit coupling has inverted the bands."], "caution": "Some of these results are doubtful; see the notes after them.", "structure": {"cell": {"a": 8.999, "c": 12.658}, "sites": [["Tl", "4c", 0, 0, 0], ["Tl", "16l", 0.1487, 0.6487, 0.1564], ["Te", "8h", 0.3448, 0.8448, 0], ["Cl", "4a", 0, 0, 0.25]], "relaxed_in": "r²SCAN+rVV10", "starting_structure": "a calculated one from the Materials Cloud three-dimensional crystals database, as copied in the data set Massive Atomic Diversity"}, "values": {"electronic_permittivity": null, "refractive_index": null, "principal_refractive_indices": null, "birefringence": null, "reflectance_below_the_gap": null, "electronic_polarisability_Å3_per_formula_unit": null, "electronic_permittivity_tensor": null, "born_charges_e": null}, "ground_state": {"method": "r²SCAN+rVV10", "program": "dft", "energy_above_hull_meV_per_atom": 8, "magnetic_order": "none"}, "notes_on_the_results": {"notes": ["The numbers that follow are only as calculated, and are too unsure to count as results. The response to a field didn't converge with the k-points of our usual mesh, and no finer one was run. In HSE06 the least direct gap is under our limit of 0.3 eV, below which the response to a field may not be converged.", "Electronic permittivity ε∞, with the ions held: 11.17 in the plane of a and b and 10.99 along c, with a mean of 11.11. Well below the gap and above the vibrations, the mean gives a refractive index of 3.333, and the birefringence is 0.028, with the lower index for a field along c.", "Born charges in e, as means over directions: Tl1 +2.11 (principal values +1.53, +2.40 and +2.40), Tl2 +2.11 (principal values +1.76, +2.19 and +2.37), Te −4.11 (principal values −4.76, −3.90 and −3.68), Cl −2.33.", "Where the gap without exact exchange is narrow or closed, as it is here, HSE06's electronic permittivity can be far off.", "Spin–orbit coupling may invert the bands, and these values, which leave it out, could then be far off.", "The remaining notes are on the crystal's structure and ground state.", "Another structure of this formula, one built by analogy with a form of Tl₅Se₂Cl, in space group P4/ncc, lies 6 meV per atom below the crystal.", "In r²SCAN+rVV10, a gap as narrow as this crystal's is often half the real one, or less."]}, "run_times": {"this_property": ["HSE06 single point (16 atoms, 16 k-points): 28 s on 16 vCPUs (Intel Xeon).", "HSE06 DFPT permittivity and Born charges with their ground state (16 atoms, 16 k-points): 9.5 min on 32 vCPUs (Intel Xeon).", "Together these used 5.2 vCPU-hours."]}}